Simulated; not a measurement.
{"formula": "Cs4Bi2S5", "space_group": "Cm", "property": "relaxed structure and formation energy", "method": {"name": "r²SCAN+rVV10", "program": "dft"}, "notes": ["A learned potential took the relaxation's first steps, and DFT finished it. No distortion of lower symmetry was looked for, except any that an order of spins or orbitals brings, so the crystal may be unstable against one.", "The values with spin–orbit coupling rest on a further run, with no atom moved. All the others leave it out. In our tests on four compounds of Pb, formation energies lay 0.12 eV per atom below measured enthalpies on average without the coupling, and 0.03 below with it.", "The hull is built from a list of measured and predicted phases of these elements, in the same method. Most of those were relaxed by a learned potential and then loosely by DFT, which in a few left the potential's cell as it was.", "Without spin–orbit coupling, which lowers free atoms of Tl, Pb, Bi and Po, the cohesive energy is too high.", "A label such as Cs1 counts that element's sites, in the structure's order.", "The formation energy is relative to bcc Cs, rhombohedral Bi and orthorhombic S₈.", "Our list of phases has no other structure of this formula, so none was compared.", "Without spin–orbit coupling, the gap in r²SCAN+rVV10 of a compound of Pb, Bi or Po can be far wider than the real one, as it is in PbTe and Bi₂Te₃.", "With spin–orbit coupling a gap in r²SCAN+rVV10 is usually too narrow, so it needn't be nearer the real one than the gap without."], "values": {"formation_energy_eV_per_atom": -1.021, "energy_above_hull_meV_per_atom": 58, "cohesive_energy_eV_per_atom": 3.17, "band_gap_eV": 2.37, "gap_is_direct": false, "least_direct_gap_eV": 2.46, "density_g_per_cm3": 4.34, "volume_Å3_per_atom": 38.61, "magnetic_order": "none", "formation_energy_with_spin_orbit_eV_per_atom": -0.983, "band_gap_with_spin_orbit_eV": 2.12, "least_direct_gap_with_spin_orbit_eV": 2.23, "dimensions_of_bonding": 3, "is_polar": true, "nearest_neighbours_Å": {"Bi–S": 2.49, "Cs–S": 3.37}, "neighbours": {"Cs1": "5 S (2 at 3.48, 2 at 3.57 and 1 at 3.60 Å) [CsS₅ square pyramid]", "Cs2": "6 S (2 at 3.50, 2 at 3.52 and 2 at 3.84 Å) [distorted CsS₆ trigonal prism]", "Cs3": "6 S (2 at 3.46, 2 at 3.56 and 2 at 3.74 Å) [distorted CsS₆ trigonal prism]", "Cs4": "7 S at 3.37 to 3.77 Å", "Bi1 and Bi2": "3 S at 2.49 to 2.61 Å [BiS₃ trigonal pyramid]", "S1": "2 Bi at 2.58 and 2.61 Å (103° apart) and 2 Cs at 3.37 and 3.60 Å", "S2": "1 Bi at 2.49 Å and 5 Cs at 3.46 to 3.77 Å", "S3": "1 Bi at 2.49 Å and 6 Cs at 3.43 to 3.84 Å"}, "shortest_distances_of_other_pairs_Å": {"Cs–Cs": 3.83, "Cs–Bi": 3.84}, "lowest_mixture_of_other_formulas": [{"formula": "Cs3BiS3", "space_group": "P2_13", "share_of_atoms": 0.636, "formation_energy_eV_per_atom": -1.161, "structure_is_by_analogy": true}, {"formula": "CsBiS2", "space_group": "R-3m", "share_of_atoms": 0.364, "formation_energy_eV_per_atom": -0.935, "structure_is_by_analogy": true}], "energy_above_that_mixture_meV_per_atom": 58}, "structure": {"cell": {"a": 11.057, "b": 8.216, "c": 9.743, "beta": 106.33}, "sites": [["Cs", "2a", 0, 0, 0], ["Cs", "2a", 0.0858, 0, 0.574], ["Cs", "2a", 0.3336, 0, 0.3595], ["Cs", "2a", 0.6579, 0, 0.6364], ["Bi", "2a", 0.4263, 0, 0.8842], ["Bi", "2a", 0.7041, 0, 0.2598], ["S", "2a", 0.6714, 0, 0.9864], ["S", "4b", 0.0691, 0.2667, 0.2886], ["S", "4b", 0.4011, 0.225, 0.7064]], "relaxed_in": "r²SCAN+rVV10", "before_relaxation": {"source": "a calculated one from the Alexandria database", "space_group": "Cm", "cell": {"a": 11.604, "b": 8.383, "c": 10.039, "beta": 105.3}, "sites": [["Cs", "2a", 0, 0, 0], ["Cs", "2a", 0.1025, 0, 0.5633], ["Cs", "2a", 0.3595, 0, 0.3551], ["Cs", "2a", 0.686, 0, 0.633], ["Bi", "2a", 0.4453, 0, 0.8634], ["Bi", "2a", 0.711, 0, 0.2413], ["S", "2a", 0.6787, 0, 0.9732], ["S", "4b", 0.0915, 0.2654, 0.286], ["S", "4b", 0.4256, 0.227, 0.6954]]}}, "notes_on_the_results": {"notes": ["Through its 3 S, each Bi shares a corner with 1 Bi (Bi–S–Bi 103°). That count leaves out Cs.", "No moments survive from a start with parallel spins.", "The band gap is indirect, from Γ to the zone-boundary point k = (1, 0, −0.5). The least direct gap lies at the zone-boundary point k = (1, 0, −0.5). Here k is in the reciprocal axes of the conventional cell."], "on_the_method": {"known_error": "On compounds with a large volume per atom in our tests, it missed measured formation enthalpies by 0.06 eV per atom and volumes by 1.7% on average. Its competing phases and elements may have used any of our builds. Put on one zero, their energies agreed within 0.13 meV per atom in nine of ten, but about one magnetic run in fifty ended in another state."}}, "run_times": {"relaxation_and_ground_state": ["The learned potential PET-MAD, first guess at the structure, which DFT may not use (11 atoms): 8 s on 4 vCPUs (AMD EPYC).", "r²SCAN+rVV10 single point, 2 runs (11 atoms): 13 s (16 k-points) and 28 s (24 k-points, spin-polarised) on 4 vCPUs (Intel Xeon).", "r²SCAN+rVV10 relaxation, 2 runs (11 atoms): 12 s (96 k-points, 2 steps) and 19 s (24 k-points, 7 steps) on 16 vCPUs (Intel Xeon).", "r²SCAN+rVV10 single point with band energies, 2 runs (11 atoms, 30 k-points): 13 s (bands at 36 k-points) and 19 s (bands at 79 k-points) on 16 vCPUs (Intel Xeon).", "r²SCAN+rVV10+SOC single point with band energies, 2 runs (11 atoms, 16 k-points): 14 s (bands at 11 k-points) and 23 s (with a search for the band edges over many further k-points) on 16 vCPUs (Intel Xeon).", "Together these used 30 vCPU-minutes."]}}